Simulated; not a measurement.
{"film": "amorphous In–Ga oxide (In:Ga = 3:1)", "defect": "one added H", "method": "Plane-wave PAW DFT in VASP 6.6.1, with the potentials In_d, Ga_d_GW, Zn, O and H, at 450 eV, in a periodic amorphous cell of about 72 metal atoms, made self-consistent at the one k-point (¼, ¼, ¼). Each run begins with a rough one in PBEsol, which in a charged cell gives a BRMIX warning, as it starts from neutral atoms. Every run is a single point at a structure that r²SCAN relaxed in our DFT code, in a cell that a learned potential had quenched. A defect's structure is a minimum from a search about one site. It needn't be the lowest there, nor its charge the stable one. The cell has one defect for about 100 O, and a uniform background cancels any charge. Its O are matched to the perfect film's by the least movement, which also names any vacant site, and a distance from the defect is from the nearest of that site and its H. r²SCAN and LAK are meta-GGAs, and HSE06 is a screened hybrid. A shift is a core electron's binding energy, as XPS sees it, less its element's mean in the perfect cell. An initial-state shift has no hole, and is that of the depth of r²SCAN's 1s level, for the metals too. A shift with the hole comes from the cost in total energy of taking an electron from one atom's O 1s, In 3d, Ga 2p or Zn 2p shell and out of the cell, while the valence electrons relax, without spin, and the atoms and the other core electrons are held. That cost less the 1s level's depth is set against its mean over eight O, or two atoms of that metal, drawn at random from the perfect cell, and the difference is added to the initial-state shift. A defect's cell is aligned with the perfect one on the levels of the half of the atoms that lie furthest from the defect. The atoms described are any hydroxyl's O, the nearest metal to any H on metal and, where electrons are trapped, the nearby metal or pair of metals whose spheres gain most s electrons in r²SCAN. Beside an H, those must also match the metals that hold the electrons in our DFT code. If that leaves no O or no metal, the most changed one is added, which is that within 4 Å whose 1s level the defect moves most, up or down. In, Ga and Zn count as bonded to O within 2.65, 2.35 and 2.5 Å, and to H within 2.45, 2.2 and 2.25, and H to O within 1.3.", "film's_making": "The film is modelled by 8 cubic, periodic and stoichiometric cells of 180 atoms, with no surface and no hydrogen of their own. A learned potential cooled each from a melt, at 10 K/ps from 1,900 to 700 K, at no pressure. r²SCAN relaxed the cells to zero pressure, though a cube keeps a shear stress of about 1 GPa, and aged them: it put a vacancy (neutral, and +2) or a proton at each O, or a hydride beside each metal atom, relaxed, undid that and relaxed again, and kept any form that was over 0.04 eV lower with no O–O or metal–metal bond. A wider search can still find lower ones. A sputtered or ALD film isn't made so, and its structure may differ.", "known_errors": "An initial-state shift can have the wrong sign beside a defect: in our first 450 or so defects, r²SCAN's hole added 0.4 to 1.0 eV at a hydroxyl, and took 0.3 to 1.0 eV from a metal with trapped electrons, 0.2 ± 0.1 from a hydride's metal and 0.1 ± 0.2 from an O beside a vacancy. Beside a charged defect that was alone, with no free carriers, the shifts would be roughly 0.2 eV higher for each positive charge and lower for each negative one, which can be 100% of them, and that isn't added. The few drawn atoms leave the zero of the shifts with a hole unsure by about 0.04 eV, or 8% of a shift of 0.5 eV. In five defects' cells, a cutoff of 600 eV or four k-points moved r²SCAN's shifts by at most 0.01 eV, or 2% of their mean size. Between gases, such shifts were within about 5% of those of PySCF with all electrons, though each metal had only two or three gases. No larger cell was tried, and no second code has repeated a film.", "lab_check": "Against hydroxyls' measured O 1s shifts in eight crystalline hydroxides and oxyhydroxides, r²SCAN's were 14% (0.16 eV) off on average, mostly too small, which passes our bar of 25%. LAK's and HSE06's were 12% off. In amorphous InGaZnO₄, ZnGa₂O₄ and ZnAl₂O₄, seven separations of O 1s from a metal's line, less the same in that metal's own oxide, were 92% (0.23 eV) off in r²SCAN, which misses that bar, though the sources themselves scatter by 0.1 to 0.3 eV. The shifts of metal–metal bonds in GaSe and InSe had the right sign and were 33% too small, but are too few for a test. No shift at a vacancy or a hydride was checked.", "series": "XPS shifts: added H atoms in amorphous In–Ga oxide (In:Ga = 3:1)", "cell": {"name": "cell 1, site 98", "atoms_with_no_defect": "In54 Ga18 O108", "side_Å": 13.27, "film's_density_g/cm³": 6.51}, "charge": "+1", "hydrogen_is": "a hydroxyl", "atoms_within_4_Å_of_the_defect_or_described_below,_by_their_numbers_in_this_cell,_xyz_in_Å": "H 180: 0.00 0.00 0.00; O 171: 0.60 -0.54 0.54; O 112: -1.46 0.01 -1.76; In 28: 1.64 -2.02 -0.74; O 98: 0.55 2.11 1.72; In 24: -0.86 -1.93 1.86; O 123: -2.54 -0.90 0.83; In 21: 1.86 0.50 2.09; O 170: -0.56 2.65 -1.01; Ga 57: -0.68 1.50 -2.45; In 29: 1.37 2.87 -0.14; O 157: 0.62 -1.75 -2.63; O 80: 0.38 -3.22 0.60; O 159: 1.13 1.51 -2.85; O 179: 0.62 -0.68 3.35; O 114: 2.99 1.70 0.58; O 93: 3.01 -0.69 -1.70; In 9: -3.43 -0.02 -0.91; In 17: -1.46 -1.86 -2.84; O 158: -3.36 1.74 0.39; In 27: -3.08 0.71 2.30", "about_this_form": ["A wider search in r²SCAN has since found a lower form at this site and charge.", "The film doesn't go back once this defect is undone, so its changes include a lasting rearrangement."], "atoms": [{"line": "O 1s of atom 171", "is": "a hydroxyl's O", "neighbours_(and_how_many_O_each_metal_has)": "In at 2.21 Å (6 O), In at 2.25 Å (6 O), In at 2.41 Å (7 O); H at 0.973 Å", "from_the_defect_Å": 0.97, "in_the_perfect_film": "In at 2.05 Å (5 O), In at 2.11 Å (6 O), In at 2.15 Å (6 O)", "moved_from_there_Å": 1.78, "initial-state_shift_in_r²SCAN_eV": 0.77, "of_which_the_change_from_the_perfect_film_eV": 0.81, "shift_with_the_hole_eV": {"r²SCAN": 1.45, "LAK": 1.59, "HSE06": 1.44}}, {"line": "In 3d of atom 24", "is": "the most changed metal within 4 Å", "neighbours": "O at 2.17, 2.19, 2.22, 2.23, 2.23, 2.41 and 2.44 Å; nearest metal In at 3.26 Å", "from_the_defect_Å": 2.81, "in_the_perfect_film": "O at 2.09, 2.16, 2.18, 2.19, 2.24 and 2.28 Å; nearest metal In at 3.20 Å", "moved_from_there_Å": 0.14, "initial-state_shift_in_r²SCAN_eV": -0.02, "of_which_the_change_from_the_perfect_film_eV": 0.19, "shift_with_the_hole_eV": {"r²SCAN": -0.04, "LAK": -0.03, "HSE06": -0.06}}], "other_atoms_within_4_Å": {"columns": "the atom (and its neighbours), its distance from the defect in Å, its initial-state shift in r²SCAN, and the change in that from the perfect film, in eV", "rows": ["O 112 (In2Ga) 2.29 -0.39 0.19", "In 28 (6 O) 2.71 -0.46 0.13", "O 98 (In2Ga) 2.78 -0.28 -0.28", "O 123 (In4) 2.82 -0.17 -0.10", "In 21 (6 O, was 5 O) 2.84 -0.34 -0.05", "O 170 (In2Ga) 2.89 -0.09 0.08", "Ga 57 (4 O) 2.95 -0.23 0.04", "In 29 (5 O) 3.19 0.14 -0.01", "O 157 (In4) 3.22 -0.16 0.07", "O 80 (In4, was In3) 3.30 -0.44 -0.02", "O 159 (InGa2) 3.42 0.22 0.04", "O 179 (In4) 3.48 -0.11 -0.45", "O 114 (In4) 3.49 0.22 0.12", "O 93 (In3, was In4) 3.52 -0.54 0.12", "In 9 (6 O) 3.55 -0.31 -0.02", "In 17 (6 O) 3.69 -0.27 0.03", "O 158 (In4) 3.80 -0.06 -0.04", "In 27 (6 O) 3.91 0.41 -0.03"]}, "initial-state_shifts_in_r²SCAN_of_the_cell's_107_O_other_than_a_hydroxyl's": {"mean_change_from_the_perfect_film_of_the_11_within_4_Å_eV": -0.02, "greatest_eV": {"here": 1.22, "at_the_same_sites_in_the_perfect_film": 1.24}, "number_over_+0.8_eV": {"here": 3, "at_the_same_sites_in_the_perfect_film": 3}}, "rough_addition_to_the_shifts_beside_the_defect_if_it_were_alone,_with_no_background_or_free_carriers,_as_a_point_charge_in_the_film's_calculated_static_permittivity_eV": 0.17, "mean_seconds_for_one_hole_on_16_vCPUs,_with_the_last_two_starting_from_r²SCAN's_orbitals": {"the start in PBEsol": 240, "r²SCAN": 369, "LAK": 546, "HSE06": 2538}, "run_times": ["r²SCAN ground state, with core levels and field gradients, in VASP, 2 runs (180 to 181 atoms): 640 to 809 s each on 16 vCPUs (AMD EPYC, Intel Xeon).", "single points with a core hole in r²SCAN, then LAK, then HSE06, in VASP, 2 runs (181 atoms): 3,584 to 3,805 s each on 16 vCPUs (AMD EPYC).", "LAK ground state, with core levels and field gradients, in VASP (181 atoms): 838 s on 16 vCPUs (Intel Xeon).", "HSE06 ground state, with core levels and field gradients, in VASP (181 atoms): 3,020 s on 16 vCPUs (Intel Xeon)."]}